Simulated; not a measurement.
{"formula": "SrCoN3", "space_group": "Cmcm", "property": "orbital make-up of the electronic states", "method": {"name": "r²SCAN, with Löwdin's projections of the states", "program": "our DFT code", "known_error": "In our tests on 61 crystals, our DFT code and VASP agreed within 0.05 eV on a centre and 1 point on a share nine times in ten, but another choice of orbitals often changes a share by 10 to 60% of itself, and typically moves a centre by 0.1 eV, or by 0.3 for an early metal's d and 0.7 for a metal's p."}, "notes": ["Our DFT code projects the states on free atoms' orbitals, made orthogonal by Löwdin's method, and our own script averages over energy, so counts and shares are approximate.", "A shell's centre is the mean energy of the middle 80% of its filled states, over all its element's atoms, and its marks are the means around their 10% and 90% points. Its count includes its share of the bonds, so a formally empty shell has one too.", "What a shell has below the lowest energy that is counted, as in the 2s bands of N, O and F, is left out, so its count can be short.", "Energies are from the Fermi level, and states are counted down to −12 eV. A shell may have gaps between its marks, so its centre is a mean and needn't be a level. Weight in a distant band can pull a mark far out, and the centre too.", "Densities of states are of both spins, and are converged to about 5%, except beside narrow peaks and in dips. Those at the Fermi level are averaged over about 0.1 eV, so beside a steep edge they take in its tail.", "The rest of the states lies in shells that aren't named, such as most elements' outer s, or in no orbital, as between the atoms. Most metals' empty p shells aren't projected on, so their neighbours' counts and shares take in part of that weight.", "The empty d shell of Sr is projected on for the shares, and not for the counts.", "The d shell of Sr is wide enough to take in part of the neighbours' states, so its weight at the Fermi level can be too high.", "The remaining notes are on the crystal's structure and ground state.", "r²SCAN can give a metal moments that are too large, or that the real one lacks, and can choose the wrong order."], "caution": "The crystal's structure or ground state is in some doubt; see the notes after the results.", "structure": {"cell": {"a": 3.965, "b": 12.164, "c": 5.591}, "sites": [["Sr", "4c", 0, 0.3869, 0.25], ["Co", "4c", 0, 0.0923, 0.25], ["N", "4a", 0, 0, 0], ["N", "8g", 0.1517, 0.6955, 0.25]], "relaxed_in": "r²SCAN", "starting_structure": "a calculated one from the Open Quantum Materials Database"}, "values": {"filled_shells": {"Co 3d": {"electrons_per_atom": 7.4, "centre_eV": -2.91, "lower_mark_eV": -6.1, "upper_mark_eV": -0.7}, "N 2p": {"electrons_per_atom": 3.7, "centre_eV": -5.66, "lower_mark_eV": -8.6, "upper_mark_eV": -1.3}}, "states_at_the_fermi_level_per_eV_per_atom": 0.17, "mean_states_per_eV_per_atom_in_ranges_from_the_fermi_level": {"−1.5 to 0 eV": 0.47, "−0.3 to 0 eV": 0.15, "0 to 0.3 eV": 0.27, "0 to 1.5 eV": 0.45}, "shares_at_the_fermi_level_percent": {"N 2p": 47, "Co 3d": 41, "Sr 4d": 6, "the rest": 6}, "states_at_the_fermi_level_per_eV_per_atom_of_its_element": {"Sr 4d": 0.053, "Co 3d": 0.35, "N 2p": 0.13}}, "ground_state": {"method": "r²SCAN", "program": "our DFT code", "energy_above_hull_meV_per_atom": 25, "magnetic_order": "antiferromagnetic", "kind_of_order_is_decided_in_this_method": false}, "notes_on_the_results": {"notes": ["Within 1.5 eV of the Fermi level the density of states, per eV and atom and averaged over about 0.1 eV, is highest (0.72) at −1.05 eV. It stays above half of that from −1.28 to −0.38 eV. Within 1.5 eV of the Fermi level it is lowest (0.14) at −0.20 eV.", "The remaining notes are on the crystal's structure and ground state.", "The crystal lies 25 meV per atom above another structure of this formula, one from Alexandria in space group C2/m.", "The magnetic order is undecided, since the lowest states are too close to rank with confidence.", "The ground state's bands, in r²SCAN, touch or overlap only slightly, and that functional can close a real gap."]}, "run_times": {"this_property": ["Our DFT code, r²SCAN single point with density of states, 2 runs (20 atoms, 189 k-points, 1,224-point k-mesh for the density of states, spin-polarised): 1.7 to 3.1 min each on 16 vCPUs.", "Of these, the runs added for the analysis of the shells (methods run: r²SCAN) used 27 vCPU-minutes.", "Of these, the runs added for the analysis of the Fermi level (methods run: r²SCAN) used 50 vCPU-minutes.", "A calculation may also rest on runs that weren't added for it."]}}